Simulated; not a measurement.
{"formula": "La3SbN", "space_group": "P4/mbm", "property": "Mössbauer parameters", "of": {"nucleus": "121Sb"}, "method": {"name": "r²SCAN+rVV10", "program": "dft", "known_error": "In our tests its isomer shifts missed 16 measured ones by 0.5 mm/s on average, and its quadrupole couplings missed 83 measured ones of various elements, three of them Sb's, by 10% in the median."}, "notes": ["The parameters are for atoms at rest. Velocities are for the γ ray of 37.13 keV. The coupling is eQVzz, for the ground level's tabulated quadrupole moment Q of −543 mb (Stone, IAEA, INDC(NDS)-0833, 2021).", "The isomer shift is against InSb, from the density at the nucleus by a straight line that is fitted to the measured shifts of 16 sites. In our tests that line put InSb itself at +0.47 mm/s, and not at zero. How well it ranks similar crystals hasn't been tested.", "Spin–orbit coupling is left out, which can move the gradients at and beside Sb. In our tests it moved some heavy elements' by next to nothing, and Bi's in Bi₂Se₃ by over half."], "values": {"sites": {"Sb": {"isomer_shift_mm_per_s": 1.58, "quadrupole_coupling_mm_per_s": -1.65, "Vzz_1e21_V_per_m2": 3.77, "asymmetry": 0.38, "Vzz_axis": "at right angles to c"}}}, "structure": {"cell": {"a": 7.138, "c": 5.081}, "sites": [["La", "2a", 0, 0, 0], ["La", "4h", 0.2316, 0.7316, 0.5], ["Sb", "2d", 0, 0.5, 0], ["N", "2b", 0, 0, 0.5]], "relaxed_in": "r²SCAN+rVV10", "starting_structure": "a calculated one from the Alexandria database"}, "ground_state": {"method": "r²SCAN+rVV10", "program": "dft", "energy_above_hull_meV_per_atom": 32, "magnetic_order": "none"}, "notes_on_the_results": {"notes": ["By Löwdin's projections, Sb's valence shell holds 1.52 s and 3.73 p electrons, of which the p orbital along the axis of Vzz holds 1.24 electrons, and the two across it 1.24 each on average. These counts move charge from anions to cations, so they compare only between sites with like neighbours, and to about 0.03 electron. In our tests an imbalance of under 0.2 electron followed the gradient poorly. In a few test crystals an s electron was worth about −19 mm/s of shift, and a p electron +1.", "The remaining notes are on the crystal's structure and ground state.", "Another structure of this formula, one from OQMD in space group P6_3/mmc, lies 12 meV per atom below the crystal."]}, "run_times": {"this_property": ["r²SCAN+rVV10 single point with electric field gradients, 2 runs (10 atoms): 11 s (784 k-points) and 20 s (1,568 k-points) on 16 vCPUs (AMD EPYC).", "r²SCAN+rVV10 single point (10 atoms, 350 k-points): 24 s on 4 vCPUs (AMD EPYC).", "Together these used 9.9 vCPU-minutes."]}}